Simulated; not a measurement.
{"formula": "Hf4ZrN4", "space_group": "I4/m", "property": "band gap", "method": {"name": "HSE06, without phonons or spin–orbit coupling", "program": "dft", "known_error": "In our tests HSE06 closed several narrow gaps, of up to 0.3 eV, and an optical one of 0.75 eV. A zero can also be false where the real crystal has a lower symmetry."}, "notes": ["The calculation keeps the crystal's symmetry, so it could miss a gap that needs orbitals or charges to order, or atoms to pair."], "structure": {"cell": {"a": 7.207, "c": 4.5}, "sites": [["Hf", "8h", 0.1923, 0.3934, 0], ["Zr", "2a", 0, 0, 0], ["N", "8h", 0.1008, 0.6932, 0]], "relaxed_in": "r²SCAN", "starting_structure": "a calculated one from the Alexandria database"}, "values": {"band_gap_eV": 0.0}, "ground_state": {"method": "r²SCAN", "program": "dft", "energy_above_hull_meV_per_atom": 46, "band_gap_eV": 0.0, "band_gap_with_spin_orbit_eV": 0.0, "magnetic_order": "none"}, "run_times": {"this_property": ["HSE06 single point with band energies (9 atoms, 192 k-points, bands at 8 k-points): 2.0 min on 16 vCPUs (AMD EPYC)."]}}